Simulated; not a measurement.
{"material": "amorphous SiO₂/largely crystalline HfO₂ with an oxide layer of 75% Ba and 25% Sc", "family": "dipole layers between amorphous silica and largely crystalline hafnia", "design": {"dopant": "Ba", "codopant": "Sc", "share": 25}, "added_cations_1e14_per_cm2": {"Ba": 5.44, "Sc": 1.81}, "method": "Learned potentials made this structure. NEP89 quenched the two films, and PET-MAD relaxed them, and then, with every mass set to 25 u, melted the middle of the stack at 5000 K, held it at 3200 K for 4.5 ps, cooled it to 1400 K in 9 ps and then to 100 K, and relaxed it. r²SCAN at 500 eV (PAW, Γ point, dipole correction) then relaxed it for up to 12 steps, towards 0.12 eV/Å. Atoms tagged 0 stayed where the potentials put them, and those tagged 2 moved as one body. The undoped stacks' and crystalline oxides' values were calculated beforehand in the DFT code, with the same PAW files. A threshold shift is the vacuum step of a blank, which is the same stack with a layer of HfO₂, less this stack's.", "check_against_measurements": "This method missed its check: for six elements, differences between mean shifts were 0.32 V off, where 0.25 was allowed and predicting no change gives 0.44. That supports a large change's direction, and not its size. The other quantities are unchecked. No measured shift was compared for Ba. Measured with Sc alone, in other stacks: −0.05 V for a whole film of its oxide, with fixed charge taken out (Adachi et al., ECS Transactions 11(4), 157, 2007).", "limits": "There is no silicon channel, gate metal or fixed charge, and the layer was put at the interface by hand. The potentials have no explicit long-range electrostatics. PET-MAD's energies favour large dipoles more than r²SCAN's do, so it probably exaggerates differences between layers. The slab's free faces can set its gap. The melt's height is fixed by an assumed volume for each oxide, which the added thickness mostly repeats.", "note": "This is one small glass. Its step scatters from glass to glass by 0.6 to 1.2 V, depending on the layer, so only the mean of many is a prediction. A state's shares are as the DFT code divides it among the atoms, and another division would give other shares.", "zero_of_the_shifts": "The blank only adds HfO₂ to HfO₂, which should shift nothing, yet its vacuum step lies 0.26 ± 0.05 V from that of the stack with no layer, for an unknown cause. So the zero of these shifts is unsure by about that much, and those from the blank were mostly more negative than the measured ones.", "threshold_shift_of_all_cells_V": {"mean": -1.13, "standard_error": 0.088, "cells": 126, "mean_from_the_stack_with_no_layer": -0.873}, "r2SCAN": {"vacuum_step_hafnia_less_silica_eV": -0.846, "slab_gap_eV": 4.282, "highest_filled_state_shares": {"O": 0.92, "Si": 0.02, "Hf": 0.03, "Ba": 0.03, "Sc": 0.0}, "lowest_empty_state_shares": {"O": 0.41, "Si": 0.0, "Hf": 0.58, "Ba": 0.01, "Sc": 0.0}, "threshold_shift_V": 0.079, "largest_force_left_eV_per_angstrom": 0.068, "dopants": {"Ba": {"effective_coordination_number": 6.31, "oxygen_bond_angstrom": 2.779, "share_of_its_oxygens_on_Si": 0.52, "share_of_its_oxygens_on_Hf": 0.52}, "Sc": {"effective_coordination_number": 4.55, "oxygen_bond_angstrom": 2.039, "share_of_its_oxygens_on_Si": 1.0, "share_of_its_oxygens_on_Hf": 0.0}}, "Si_O_Si_bridges": 42, "oxygens_on_one_Si": 12, "O_O_bonds": 0}, "structure_from_the_learned_potentials": {"cell_angstrom": [10.5, 10.5, 30.0], "elements": "O Si Si O O Si Si O O Si O O O O O O Si Si O O O O O Si O O O O O Si O O Si Si Si O O O O O Si O Si O O Si O Si O O O O O O Si Si Si O Si O Si O O O O O Si Si Si O O O O O Hf O O O O O Hf O Hf O Hf O O O O Hf O O O O O Hf O Hf Hf O Hf O O Hf Hf O O O O Hf O O Hf O O Hf Hf O Hf Hf O Hf Hf O O O Hf O O O O Hf O Hf O O Hf Hf O O O O O O O O Ba Ba Ba Sc O Sc O O O Ba Ba O O O Ba", "tags": "10001001011011011111001100001111101001110010110010011001110010110010011122221221212122121122222112222121121211221221121211111121211221122211111111111111111111111", "positions_angstrom": [[1.363, 3.717, 11.029], [0.858, 0.258, 6.873], [0.683, 7.931, 6.525], [0.767, 7.976, 8.155], [9.067, 9.488, 14.99], [5.648, 7.048, 6.779], [1.409, 3.101, 6.938], [3.012, 7.307, 12.83], [6.904, 7.275, 5.727], [5.949, 4.091, 13.909], [1.91, 9.223, 10.544], [8.52, 2.298, 8.4], [2.053, 2.8, 13.479], [0.467, 0.691, 14.326], [2.857, 6.079, 8.245], [2.58, 0.207, 12.871], [1.651, 6.787, 12.198], [8.772, 3.868, 12.428], [9.048, 5.406, 11.968], [4.159, 10.371, 10.851], [10.346, 3.455, 6.68], [1.143, 9.414, 5.991], [5.242, 3.269, 12.702], [9.718, 8.661, 11.588], [4.306, 6.373, 6.124], [8.108, 4.556, 7.179], [7.948, 8.412, 7.812], [8.141, 2.042, 5.927], [9.516, 10.009, 12.429], [7.692, 2.556, 9.82], [6.522, 5.825, 11.412], [1.778, 6.557, 10.578], [4.997, 8.978, 10.668], [8.178, 8.204, 6.191], [9.435, 0.171, 13.918], [1.36, 10.481, 8.396], [1.685, 6.778, 5.997], [1.764, 1.266, 10.671], [6.31, 9.362, 9.795], [0.326, 7.74, 12.384], [8.206, 0.493, 6.481], [6.148, 6.028, 7.928], [1.117, 3.825, 12.61], [6.993, 0.261, 7.576], [1.384, 5.365, 13.04], [2.592, 0.021, 11.243], [1.627, 2.932, 8.525], [8.802, 3.104, 7.004], [9.992, 9.105, 10.05], [5.395, 8.51, 7.509], [6.852, 3.969, 9.43], [8.661, 2.995, 11.068], [4.119, 7.801, 9.945], [9.749, 0.4, 6.995], [2.838, 5.842, 6.651], [2.154, 2.7, 10.02], [8.006, 6.297, 11.074], [8.34, 7.811, 11.544], [6.639, 9.308, 8.244], [1.596, 1.596, 6.305], [1.986, 1.234, 14.021], [2.412, 4.269, 6.365], [5.491, 8.535, 12.129], [6.486, 1.781, 10.482], [9.667, 7.594, 6.002], [8.064, 9.692, 5.486], [3.212, 6.422, 9.805], [0.899, 9.18, 9.246], [7.376, 5.182, 8.496], [8.325, 6.054, 9.479], [10.142, 3.432, 13.156], [3.728, 2.789, 9.992], [4.677, 6.477, 22.703], [4.347, 8.227, 24.514], [3.198, 9.977, 24.088], [7.156, 4.727, 24.467], [6.329, 4.722, 20.783], [9.6, 8.23, 24.511], [7.198, 9.981, 22.508], [0.849, 2.856, 18.678], [0.534, 1.227, 22.981], [8.362, 0.944, 20.269], [5.791, 4.726, 22.989], [9.407, 8.249, 17.338], [3.201, 2.977, 24.085], [1.903, 4.733, 24.464], [0.637, 9.905, 18.948], [7.204, 6.471, 22.506], [4.273, 5.959, 17.361], [6.935, 9.953, 20.354], [4.674, 2.977, 22.695], [4.673, 9.98, 22.703], [9.925, 6.481, 22.698], [1.902, 1.227, 24.454], [9.599, 4.733, 24.514], [2.106, 9.947, 20.393], [3.166, 8.261, 20.039], [8.454, 6.478, 24.091], [5.789, 1.23, 22.992], [9.597, 1.223, 24.509], [8.452, 2.978, 24.096], [8.912, 3.226, 19.352], [1.949, 2.981, 22.501], [2.296, 2.993, 20.103], [4.907, 4.761, 18.919], [7.204, 2.978, 22.51], [0.739, 1.254, 20.866], [9.925, 2.981, 22.706], [8.42, 8.51, 20.238], [10.002, 1.323, 19.196], [9.919, 9.978, 22.693], [7.158, 8.227, 24.46], [10.243, 4.703, 18.766], [1.949, 9.974, 22.5], [1.953, 6.477, 22.501], [7.179, 2.795, 20.326], [7.275, 6.689, 20.447], [4.343, 1.232, 24.513], [5.189, 7.831, 17.518], [3.201, 6.476, 24.089], [3.503, 4.969, 20.372], [7.812, 9.718, 16.726], [2.192, 6.546, 20.419], [6.12, 6.526, 18.885], [0.908, 4.669, 20.72], [3.44, 3.412, 18.394], [0.54, 4.732, 22.986], [3.108, 1.088, 19.895], [1.906, 8.229, 24.458], [8.391, 1.354, 13.901], [0.74, 8.141, 20.908], [8.452, 9.977, 24.09], [7.155, 1.232, 24.468], [10.029, 7.97, 19.173], [5.982, 8.238, 20.946], [4.345, 4.723, 24.508], [0.538, 8.231, 22.983], [5.787, 8.229, 22.989], [9.724, 4.84, 16.902], [7.611, 4.007, 13.594], [5.928, 1.217, 20.836], [3.737, 9.053, 17.163], [9.007, 6.12, 19.583], [6.426, 9.561, 18.426], [0.997, 6.504, 18.757], [5.432, 5.624, 14.004], [8.075, 2.74, 16.179], [1.346, 9.479, 16.385], [3.166, 4.283, 15.775], [5.225, 3.648, 10.757], [6.174, 3.176, 18.644], [4.878, 6.634, 12.372], [6.618, 0.497, 15.944], [5.654, 3.375, 15.316], [4.074, 5.396, 10.712], [8.677, 6.646, 15.31], [6.021, 0.641, 13.214], [9.11, 0.68, 17.506], [2.796, 1.183, 15.389], [6.667, 8.007, 16.222], [4.586, 1.083, 17.5]]}, "structure_after_r2SCAN": {"cell_angstrom": [10.5, 10.5, 30.0], "elements": "O Si Si O O Si Si O O Si O O O O O O Si Si O O O O O Si O O O O O Si O O Si Si Si O O O O O Si O Si O O Si O Si O O O O O O Si Si Si O Si O Si O O O O O Si Si Si O O O O O Hf O O O O O Hf O Hf O Hf O O O O Hf O O O O O Hf O Hf Hf O Hf O O Hf Hf O O O O Hf O O Hf O O Hf Hf O Hf Hf O Hf Hf O O O Hf O O O O Hf O Hf O O Hf Hf O O O O O O O O Ba Ba Ba Sc O Sc O O O Ba Ba O O O Ba", "tags": "10001001011011011111001100001111101001110010110010011001110010110010011122221221212122121122222112222121121211221221121211111121211221122211111111111111111111111", "positions_angstrom": [[1.365, 3.722, 11.005], [0.858, 0.258, 6.873], [0.683, 7.931, 6.525], [0.767, 7.976, 8.155], [9.295, 9.325, 14.527], [5.648, 7.048, 6.779], [1.409, 3.101, 6.938], [2.976, 7.337, 12.891], [6.904, 7.275, 5.727], [5.946, 3.916, 13.901], [1.883, 9.206, 10.552], [8.52, 2.298, 8.4], [2.124, 2.81, 13.401], [0.587, 0.722, 14.206], [2.857, 6.079, 8.245], [2.686, 0.185, 12.798], [1.662, 6.781, 12.188], [8.773, 3.827, 12.395], [9.045, 5.38, 11.944], [4.159, 10.335, 10.712], [10.346, 3.455, 6.68], [1.143, 9.414, 5.991], [5.317, 3.067, 12.666], [9.761, 8.647, 11.521], [4.306, 6.373, 6.124], [8.108, 4.556, 7.179], [7.948, 8.412, 7.812], [8.141, 2.042, 5.927], [9.789, 10.117, 12.145], [7.693, 2.548, 9.8], [6.526, 5.861, 11.466], [1.807, 6.54, 10.583], [4.992, 8.932, 10.635], [8.178, 8.204, 6.191], [9.622, 0.166, 13.667], [1.36, 10.481, 8.396], [1.685, 6.778, 5.997], [1.765, 1.256, 10.653], [6.339, 9.303, 9.802], [0.323, 7.706, 12.374], [8.206, 0.493, 6.481], [6.148, 6.028, 7.928], [1.137, 3.826, 12.588], [6.993, 0.261, 7.576], [1.373, 5.37, 13.028], [2.62, 0.01, 11.18], [1.627, 2.932, 8.525], [8.802, 3.104, 7.004], [9.966, 8.988, 9.956], [5.395, 8.51, 7.509], [6.852, 3.969, 9.43], [8.675, 2.97, 11.033], [4.124, 7.761, 9.909], [9.749, 0.4, 6.995], [2.838, 5.842, 6.651], [2.152, 2.69, 10.013], [8.002, 6.315, 11.09], [8.362, 7.826, 11.584], [6.639, 9.308, 8.244], [1.596, 1.596, 6.305], [2.104, 1.242, 13.927], [2.412, 4.269, 6.365], [5.438, 8.507, 12.112], [6.492, 1.744, 10.417], [9.667, 7.594, 6.002], [8.064, 9.692, 5.486], [3.232, 6.384, 9.805], [0.899, 9.18, 9.246], [7.376, 5.182, 8.496], [8.3, 6.069, 9.491], [10.16, 3.451, 13.136], [3.728, 2.757, 9.971], [5.292, 6.068, 22.17], [4.962, 7.817, 23.981], [3.813, 9.568, 23.555], [7.771, 4.318, 23.935], [6.926, 4.328, 20.274], [10.215, 7.821, 23.978], [7.814, 9.571, 21.976], [1.43, 2.448, 18.194], [1.15, 0.818, 22.449], [8.969, 0.57, 19.801], [6.406, 4.317, 22.457], [9.999, 7.896, 16.764], [3.816, 2.567, 23.553], [2.519, 4.323, 23.931], [1.229, 9.523, 18.377], [7.819, 6.062, 21.974], [4.585, 5.719, 17.238], [7.541, 9.567, 19.856], [5.29, 2.568, 22.162], [5.288, 9.571, 22.171], [10.541, 6.071, 22.165], [2.517, 0.818, 23.921], [10.214, 4.323, 23.982], [2.68, 9.544, 19.855], [3.792, 7.892, 19.457], [9.07, 6.068, 23.558], [6.404, 0.82, 22.46], [10.212, 0.814, 23.977], [9.068, 2.569, 23.563], [9.46, 2.831, 18.776], [2.564, 2.572, 21.969], [2.849, 2.574, 19.679], [5.483, 4.392, 18.522], [7.82, 2.568, 21.977], [1.318, 0.842, 20.341], [10.54, 2.572, 22.173], [9.013, 8.139, 19.602], [10.571, 0.917, 18.657], [10.534, 9.568, 22.16], [7.773, 7.818, 23.927], [10.834, 4.296, 18.3], [2.564, 9.565, 21.968], [2.568, 6.068, 21.969], [7.768, 2.384, 19.823], [7.888, 6.295, 19.895], [4.959, 0.822, 23.981], [5.641, 7.522, 17.154], [3.816, 6.067, 23.556], [4.128, 4.598, 20.006], [8.213, 9.377, 16.296], [2.83, 6.163, 19.861], [6.809, 6.052, 18.298], [1.5, 4.275, 20.2], [3.977, 3.06, 18.039], [1.155, 4.322, 22.454], [3.7, 0.688, 19.459], [2.521, 7.82, 23.925], [8.543, 1.319, 13.643], [1.36, 7.742, 20.353], [9.068, 9.567, 23.557], [7.77, 0.822, 23.936], [10.647, 7.589, 18.588], [6.601, 7.821, 20.412], [4.961, 4.314, 23.976], [1.154, 7.822, 22.45], [6.402, 7.819, 22.457], [10.462, 4.463, 16.406], [7.614, 3.986, 13.55], [6.523, 0.817, 20.323], [4.243, 8.709, 16.53], [9.637, 5.748, 19.066], [6.842, 9.182, 17.996], [1.619, 6.089, 18.208], [5.236, 5.374, 13.956], [8.388, 2.528, 15.977], [1.924, 9.023, 15.684], [3.142, 4.11, 15.809], [5.229, 3.569, 10.763], [6.72, 2.76, 18.18], [4.863, 6.583, 12.422], [7.005, 0.189, 15.605], [5.79, 3.147, 15.291], [4.082, 5.362, 10.734], [9.227, 6.332, 14.855], [6.169, 0.509, 13.088], [9.511, 0.304, 17.078], [2.97, 1.115, 15.244], [7.118, 7.621, 15.831], [4.999, 0.795, 17.081]]}, "run_times": ["melt and quench of 2 cells with the learned potential PET-MAD, 64 runs (161 atoms): 2,143 to 4,355 s each on 4 vCPUs (AMD EPYC, Intel Xeon).", "r²SCAN relaxation, 127 runs (161 atoms): 105 to 1,159 s each on 16 vCPUs (AMD EPYC, Intel Xeon).", "HSE06 single point, 4 runs (161 atoms): 403 to 1,160 s each on 16 vCPUs (AMD EPYC, Intel Xeon)."]}